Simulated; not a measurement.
{"formula": "V12P7", "space_group": "P-6", "property": "electric field gradients and quadrupole couplings", "method": {"name": "r²SCAN", "program": "dft", "known_error": "In our tests on 74 crystals, 83 quadrupole couplings of various elements lay typically 10% from the measured ones, and within 25% four times in five, though small ones can be far off."}, "notes": ["The gradients are for atoms at rest. Vzz is the tensor's principal value of largest size. A coupling is the size of eQVzz/h, for the isotope's tabulated quadrupole moment Q (Stone, IAEA, INDC(NDS)-0833, 2021). A site's number counts its element's sites in the structure's order."], "caution": "Some of these results are doubtful; see the notes after them.", "structure": {"cell": {"a": 9.267, "c": 3.216}, "sites": [["V", "3j", 0.013, 0.2656, 0], ["V", "3j", 0.1304, 0.6273, 0], ["V", "3k", 0.2013, 0.1976, 0.5], ["V", "3k", 0.5105, 0.1324, 0.5], ["P", "1a", 0, 0, 0], ["P", "3j", 0.4417, 0.2846, 0], ["P", "3k", 0.1707, 0.4629, 0.5]], "relaxed_in": "r²SCAN", "starting_structure": "a calculated one from the Materials Project"}, "values": {"sites": {"V1": {"Vzz_1e21_V_per_m2": -1.65, "asymmetry": 0.43, "Vzz_axis": "at right angles to c", "isotope": "51V", "quadrupole_coupling_size_MHz": 2.08, "highest_NQR_line_MHz": 0.437}, "V2": {"Vzz_1e21_V_per_m2": 0.94, "asymmetry": 0.98, "isotope": "51V", "quadrupole_coupling_size_MHz": 1.19, "highest_NQR_line_MHz": 0.228}, "V3": {"Vzz_1e21_V_per_m2": 2.77, "asymmetry": 0.91, "Vzz_axis": "at right angles to c", "isotope": "51V", "quadrupole_coupling_size_MHz": 3.48, "highest_NQR_line_MHz": 0.68}, "V4": {"Vzz_1e21_V_per_m2": -3.91, "asymmetry": 0.69, "Vzz_axis": "at right angles to c", "isotope": "51V", "quadrupole_coupling_size_MHz": 4.91, "highest_NQR_line_MHz": 1.0}, "P1": {"Vzz_1e21_V_per_m2": 1.11, "asymmetry": 0.0}, "P2": {"Vzz_1e21_V_per_m2": -1.08, "asymmetry": 0.18}, "P3": {"Vzz_1e21_V_per_m2": -2.41, "asymmetry": 0.46}}}, "ground_state": {"method": "r²SCAN", "program": "dft", "energy_above_hull_meV_per_atom": 0, "magnetic_order": "none"}, "notes_on_the_results": {"notes": ["By Löwdin's projections, V1's d orbitals hold 4.15 electrons, and dxy + dx²−y² − (dxz + dyz)/2 − dz² is −0.05, with z along the axis of Vzz; V3's d orbitals hold 4.07 electrons, and dxy + dx²−y² − (dxz + dyz)/2 − dz² is +0.12, with z along the axis of Vzz; V4's d orbitals hold 4.08 electrons, and dxy + dx²−y² − (dxz + dyz)/2 − dz² is −0.19, with z along the axis of Vzz. These counts move charge from anions to cations, so they compare only between sites with like neighbours, and to about 0.03 electron. A positive imbalance makes Vzz more positive, but uneven p orbitals, which aren't counted, often outweigh it.", "At P1, P2 and P3, a coarser mesh of k-points may change the gradient by up to a quarter, or by 0.04 × 10²¹ V/m² where it is small.", "Where the asymmetry is near 1, Vzz's sign and axis say little."]}, "run_times": {"this_property": ["r²SCAN single point with electric field gradients, 2 runs (19 atoms): 18 s (405 k-points) and 34 s (980 k-points) on 16 vCPUs (AMD EPYC).", "r²SCAN single point (19 atoms, 405 k-points): 24 s on 16 vCPUs (AMD EPYC).", "Together these used 20 vCPU-minutes."]}}